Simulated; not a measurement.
{"material": "amorphous Si₅₇Sr₃₅Al₈ oxynitride with 36% N", "nominal_atomic_percent": {"Al": 3.38, "N": 20.77, "O": 36.93, "Si": 24.11, "Sr": 14.8}, "how_its_cells_were_made": "The learned potential PET-MAD-S 1.6 cooled 6 melts of about 101 atoms (starting temperature 3800 to 4300 K) at 83 to 94 K/ps, with its pressure corrected to DFT's, to 45% of their starting temperature, and then to 300 K in a few ps. VASP, in r²SCAN+rVV10 without spin, then relaxed each glass's atoms and volume at 0 K. Springs kept the hot anions from pairing. So fast a quench leaves more disorder than a real glass has, and the composition may really crystallise or unmix.", "cell": "Number 6 of 6. One cell's values scatter about the glass's.", "atoms_in_the_cell": {"Al": 3, "N": 21, "O": 36, "Si": 24, "Sr": 15}, "structure": {"method": "A learned potential's quench, last relaxed in r²SCAN+rVV10 by our DFT code.", "cubic_cell_side_angstrom": 11.1, "positions_angstrom": {"Al": [[8.84, 1.46, 9.68], [7.66, 9.59, 10.43], [6.04, 4.57, 3.12]], "N": [[2.39, 5.15, 4.46], [10.98, 8.31, 8.77], [1.17, 2.99, 5.9], [4.56, 1.42, 10.02], [4.51, 0.77, 2.73], [9.22, 9.59, 2.11], [8.57, 0.07, 10.97], [6.34, 1.67, 4.7], [8.23, 0.62, 2.84], [10.5, 5.72, 10.26], [7.97, 9.32, 4.57], [9.22, 4.52, 8.14], [7.61, 3.57, 3.03], [6.14, 5.56, 1.55], [7.49, 8.09, 0.53], [2.74, 1.92, 7.9], [1.59, 7.0, 10.59], [8.39, 5.12, 5.51], [8.95, 6.49, 1.83], [7.18, 1.43, 8.96], [1.73, 8.63, 5.73]], "O": [[4.54, 3.45, 3.25], [5.44, 8.47, 4.37], [3.49, 5.38, 1.94], [3.88, 9.19, 2.08], [3.89, 10.28, 5.86], [6.02, 10.15, 10.13], [6.33, 9.67, 6.62], [9.1, 3.22, 10.5], [1.47, 3.96, 10.7], [0.5, 5.38, 1.53], [2.3, 10.49, 3.72], [6.87, 7.25, 6.2], [5.84, 5.46, 4.57], [9.52, 9.73, 7.07], [2.34, 5.03, 7.25], [9.27, 7.07, 7.16], [11.09, 7.34, 3.14], [4.59, 4.13, 10.93], [2.57, 10.6, 9.22], [9.07, 2.47, 4.67], [4.88, 0.06, 8.01], [8.18, 8.64, 9.04], [10.16, 1.36, 8.6], [7.77, 5.48, 10.49], [1.93, 3.11, 2.61], [4.64, 6.75, 10.73], [4.34, 8.49, 7.97], [10.4, 10.53, 4.29], [11.09, 5.43, 6.17], [10.14, 4.63, 3.41], [10.35, 8.29, 0.27], [1.63, 0.4, 5.94], [10.64, 0.81, 1.59], [2.37, 11.04, 1.17], [3.64, 1.94, 5.21], [6.07, 5.11, 7.27]], "Si": [[4.64, 5.53, 0.67], [2.92, 4.28, 3.15], [2.38, 1.89, 6.26], [9.46, 8.47, 8.05], [6.73, 5.63, 5.9], [0.98, 5.47, 11.03], [9.15, 4.77, 9.76], [9.54, 5.47, 6.82], [7.49, 6.34, 0.84], [1.55, 4.64, 5.84], [11.08, 7.41, 10.15], [9.19, 0.12, 1.42], [6.68, 8.64, 5.35], [3.34, 10.71, 2.42], [8.94, 10.27, 3.68], [4.78, 9.76, 7.1], [9.05, 8.14, 1.27], [7.66, 1.97, 3.75], [3.47, 0.77, 8.86], [4.79, 1.81, 4.04], [10.47, 6.02, 2.52], [5.86, 0.53, 9.4], [8.8, 4.09, 4.21], [2.34, 10.09, 5.35]], "Sr": [[3.55, 8.94, 10.73], [0.65, 9.52, 2.04], [6.28, 7.08, 8.74], [3.11, 2.24, 0.7], [2.13, 7.35, 7.8], [0.48, 10.69, 8.03], [0.46, 3.34, 8.38], [10.8, 3.12, 1.22], [6.21, 9.76, 2.5], [8.01, 0.59, 6.67], [10.48, 8.18, 5.26], [3.37, 7.4, 3.93], [6.64, 2.98, 0.16], [4.29, 3.89, 8.38], [0.4, 1.54, 4.03]]}}, "density": {"method": "The volume that VASP's r²SCAN+rVV10 gave after the learned potential's quench.", "known_error": "It was 4% from the measured density (root mean square) in 45 oxide glasses and dense films.", "g_per_cm3": 3.57}, "thermal_conductivity": {"method": "Calculated by the harmonic theory of Allen and Feldman, in r²SCAN+rVV10 without spin, by our plane-wave PAW DFT code. That relaxed the cell's atoms again at its volume, to 0.003 eV/Å, and found its force constants by perturbation theory, at 500 eV and Γ. They were interpolated to 4×4×4 wavevectors, with the long-ranged forces of the Born charges. A mode's diffusivity sums its couplings to the others by the heat flux, and we gave that sum's delta function a Gaussian's standard deviation of 1.4 meV, which is four spacings of the lower half of the modes. The modes have Bose–Einstein statistics, and the structure is frozen at every temperature. Anharmonicity, the long free paths of sound waves, any electrons' heat and a film's interfaces are left out.", "known_error": "It usually reads low, and it failed its check on films. For about 55 bulk oxide glasses at room temperature, it gave a median 0.8 of the measured value, and 0.65 to 1.1 for eight in ten. About a quarter of those were measured as diffusivities, which we multiplied by our own heat capacities. For 19 oxide and nitride films the median was 0.8 too, but that range was 0.5 to 1.6, and it predicted the changes between one laboratory's films no better than assuming none. In–Zn and In–Ga–Zn oxides read 0.45 to 0.75, and no oxide of Hf or Zr could be checked. Other temperatures are nearly unchecked, and the cold values can be much lower still, as Si₃N₄'s was at 100 K.", "at_300_k_w_per_m_k": 0.711, "along_x_y_and_z_at_300_k_w_per_m_k": [0.672, 0.738, 0.722], "by_temperature_w_per_m_k": {"100 K": 0.368, "150 K": 0.501, "200 K": 0.594, "250 K": 0.661, "300 K": 0.711, "400 K": 0.778, "500 K": 0.819, "600 K": 0.846}}, "dielectric_response": {"method": "Perturbation theory in r²SCAN+rVV10 by our DFT code, on a shifted 2×2×2 mesh, with the ions' part from the harmonic modes at Γ. One soft mode can dominate that part in a cell.", "known_error": "These weren't themselves checked against measurements. In 356 oxide cells both constants were a median 2% above those of a method in VASP, whose static constant erred by about 25% against measured oxides. That one was 1.6 to 1.8 times too high for five of nine films with much La or Zr, and only 0.4 to 0.6 of the four highest measured constants, those of Nb₂O₅, SrTa₂O₆, LaLuO₃ and a bismuth borate.", "electronic_dielectric_constant": 3.17, "static_dielectric_constant": 9.73, "mean_born_charges_e": {"Al": 2.64, "N": -2.23, "O": -1.97, "Si": 3.04, "Sr": 2.46}}, "run_times": ["r²SCAN+rVV10 relaxation, perturbation theory with a field and Allen–Feldman sums in our DFT code (99 atoms): 458 s on 16 vCPUs (AMD EPYC)."]}